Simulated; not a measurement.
{"film": "amorphous As₂Se₃", "guest": "Mn", "charge": "+1", "method": "Plane-wave PAW DFT in our DFT code, at Γ, in fixed periodic cells with one added atom of the guest. Many starts were proposed by a learned potential, and r²SCAN found every structure here, with a cutoff of 330 eV, coarse grids and a held total spin. Energies are single points at those structures, with a free spin and the program's search for lower electronic states, in r²SCAN, r²SCAN+rVV10 and PBEsol at 570 eV, and in HSE06 and DD-PBE0 at 510 eV. (The cutoffs are smooth, and the program's warnings quote their upper ends, 10% higher.) Another method may prefer another site, spin or path than r²SCAN's. DD-PBE0 is PBE0 with 1/ε∞ of exact exchange, here 0.13. A full shell with a wide gap was tested for a magnetic state only in r²SCAN. There is no spin–orbit coupling, and no thermal or zero-point term. A cell's highest filled and lowest empty Kohn–Sham levels are given where they lie at the guest, shifted for its images, which can put them outside the gap.", "cells": "The film is modelled by 6 periodic cells, with no surface, which were chosen from 10 for a low energy and a wide gap. First a learned NEP potential quenched them from the melt at a median rate of about 0.5 K/ps under 0.3 GPa, and the learned PET-MAD-S 1.6 annealed those. r²SCAN, in an earlier build of our DFT code, then aged each by keeping whichever of over 100 local disturbances lowered it, and r²SCAN+rVV10 relaxed it to zero stress. This record uses 2 of them.", "check_against_measurements": "r²SCAN's barriers of Ag⁺ and Au⁺ are 33% and 23% under tracers' 0.89 and 1.15 eV in bulk glass (Süptitz and Willert, phys. stat. sol. (a), 1975). In the method's main check, which it missed, singly charged ions' barriers in SiO₂ and As₂Se₃ were about a quarter too low.", "known_errors": "Cells' barriers scatter by a median 21% of their mean. A missed chain leaves a barrier too high, and a missed site too low. Searched twice as hard from another seed, 11 barriers under 2.8 eV moved by a mean of 7% (37% at worst). Higher ones are usually too high: 11 moved by a mean of 12% (39% at worst), mostly downwards. The RPA, at r²SCAN's structures, differed from 113 full shells' barriers by a mean of 4%, and VASP's r²SCAN from 14 barriers by 1%. In cells four times as large, 9 barriers at charge +1 moved by a mean of 1.4%, and 3 other saddles weren't found again. Real films have rarer and deeper traps, and other defects, than a few small cells do.", "film_alone": {"atoms_in_a_cell": {"As": 42, "Se": 63}, "density_g_per_cm3": 4.47, "r²SCAN_permittivity_at_Γ_as_a_median_of_three_cells": {"static": 10.57, "optical": 7.47}, "gap_at_Γ_eV": {"r²SCAN": 1.52, "r²SCAN+rVV10": 1.5, "PBEsol": 1.23, "HSE06": 2.0, "DD-PBE0": 2.0}, "flaws_summed_over_these_cells": {"As with 4 bonds": 1, "Se with 3 bonds": 2, "Se with 1 bonds": 1}}, "definitions": "A cell's barrier is the highest top on the lowest chain of hops found that takes the guest from its lowest site to a site at least 10 Å away, and counts from the lowest site. The search, in r²SCAN, pulled the guest from the low sites in many directions, ran elastic bands between some of them, converged the saddles that mattered, and relaxed to both sides of each. The other methods were run only at the first site and r²SCAN's one or two highest tops, so they can miss their own highest. It's that atom's own barrier, with no field and no other defect. The charge is the whole cell's, and the barrier has no correction for its images. The film's strain energy is that of its atoms as they stand, with the guest taken away, over the untouched film. Its lasting change compares the last site with the first, each emptied and relaxed. Two of the film's atoms count as bonded up to 0.33 Å over their covalent radii's sum, unless both are Si, Ge, B or P and they share two or more N, O or C neighbours. A bond is listed as broken or made only if their distance also changes by over 0.5 Å, and a metal's contacts with metals, Si or Ge aren't listed.", "this_charge's_mean_energy_over_the_stablest_at_mid-gap_eV": {"r²SCAN": 0.38, "HSE06": 0.79}, "mean_barrier_eV": {"r²SCAN": 1.29, "r²SCAN+rVV10": 1.31, "PBEsol": 1.49, "HSE06": 0.99, "DD-PBE0": 1.19}, "methods_spread_percent_of_r²SCAN's": 39, "methods_agree_on_the_cells'_order": false, "rates": {"about": "log₁₀ of the rate a second of such a move, from each method's mean barrier, with an assumed prefactor of 10¹³ a second, no field, and the film and the charge unchanged. An error of 0.2 eV is 1.5 powers of ten at 400 °C.", "100 °C": {"r²SCAN": -4.4, "r²SCAN+rVV10": -4.7, "PBEsol": -7.1, "HSE06": -0.4, "DD-PBE0": -3.1, "r²SCAN's_slowest_and_fastest_cells": [-6.7, -2.2]}, "400 °C": {"r²SCAN": 3.3, "r²SCAN+rVV10": 3.2, "PBEsol": 1.8, "HSE06": 5.6, "DD-PBE0": 4.1, "r²SCAN's_slowest_and_fastest_cells": [2.1, 4.5]}}, "by_cell": {"cell 1": {"search": "179 pulls and 11 bands met 107 sites and 20 converged saddles, in 8,645 force calls, of which the last 4,247 gained little or nothing.", "barrier_eV": {"r²SCAN": 1.13, "r²SCAN+rVV10": 1.15, "PBEsol": 1.59, "HSE06": 0.89, "DD-PBE0": 1.12}, "r²SCAN": {"lowest_site": {"film's_bonds_changed": {"broken": {"As–Se": 2, "Se–Se": 1}, "made": {"As–Se": 2}}, "neighbours_Å": "Se 2.50, Se 2.52, Se 2.53, Se 2.54, Se 2.58", "guest's_Bader_charge_e": 1.13, "cell's_moment_μB": 4.0, "guest's_Hirshfeld_moment_μB": 3.93, "lowest_empty_level": {"over_the_film's_valence_edge_eV": 0.26, "share_on_the_guest": 0.23}, "film's_strain_energy_eV": 1.85, "atoms_within_3.6_Å_of_the_guest_xyz": "Se -0.51 -0.25 2.44; Se -0.10 -2.39 -0.79; Se 2.53 0.17 0.06; Se -1.23 2.21 0.16; Se 0.66 0.47 -2.45; Se -3.11 -0.50 -0.84"}, "highest_top": {"distance_from_the_lowest_site_Å": 7.0, "film's_bonds_changed_since_then": {"broken": {"As–Se": 2}, "made": {"As–Se": 2}}, "neighbours_Å": "Se 2.42, Se 2.56, Se 2.61, As 2.62", "guest's_Bader_charge_e": 1.09, "cell's_moment_μB": 4.0, "guest's_Hirshfeld_moment_μB": 4.43, "film's_strain_energy_eV": 1.75, "atoms_within_3.6_Å_of_the_guest_xyz": "Se 0.23 -2.14 1.11; Se -2.17 1.11 0.76; Se 1.20 1.83 1.42; As 0.94 0.55 -2.38; Se -1.34 1.30 -2.66; As -0.88 2.09 2.72"}, "hops": [{"top_eV": 1.01, "neighbours_at_the_top_Å": "Se 2.46, Se 2.56, Se 2.57, Se 2.82, As 2.91, Se 3.03", "next_site_eV": 0.27, "neighbours_there_Å": "Se 2.49, Se 2.50, Se 2.55, Se 2.55, Se 2.57", "guest_moves_Å": 3.0, "film's_largest_move_Å": 1.9}, {"top_eV": 0.64, "neighbours_at_the_top_Å": "Se 2.50, Se 2.57, Se 2.58, Se 2.85", "next_site_eV": 0.51, "neighbours_there_Å": "Se 2.51, Se 2.60, Se 2.63, Se 2.68", "guest_moves_Å": 2.1, "film's_largest_move_Å": 1.0}, {"top_eV": 1.13, "neighbours_at_the_top_Å": "Se 2.42, Se 2.56, Se 2.61, As 2.62", "next_site_eV": 0.03, "neighbours_there_Å": "Se 2.43, Se 2.46, Se 2.56, Se 2.66, Se 2.70", "guest_moves_Å": 5.3, "film's_largest_move_Å": 1.0, "lesser_sites_passed": 3}, {"top_eV": 0.88, "neighbours_at_the_top_Å": "Se 2.39, Se 2.40, Se 2.53, As 3.16", "next_site_eV": 0.77, "neighbours_there_Å": "Se 2.40, Se 2.41, Se 2.59, Se 2.71, As 2.86, Se 3.02, As 3.05", "guest_moves_Å": 2.3, "film's_largest_move_Å": 0.7}], "film's_bonds_changed_at_the_end": {"broken": {"As–Se": 2, "Se–Se": 1}, "made": {"As–Se": 2, "Se–Se": 1}}, "lasting_change_in_the_film_eV": -0.72}}, "cell 2": {"search": "198 pulls and 6 bands met 140 sites and 19 converged saddles, in 9,632 force calls, of which the last 4,230 gained little or nothing.", "barrier_eV": {"r²SCAN": 1.46, "r²SCAN+rVV10": 1.47, "PBEsol": 1.4, "HSE06": 1.09, "DD-PBE0": 1.25}, "r²SCAN": {"lowest_site": {"film's_bonds_changed": {"broken": {"As–Se": 7}, "made": {"As–Se": 4, "As–As": 1}}, "neighbours_Å": "Se 2.44, Se 2.46, Se 2.53, Se 2.74, As 2.75, Se 2.94", "guest's_Bader_charge_e": 1.14, "cell's_moment_μB": 4.0, "guest's_Hirshfeld_moment_μB": 3.96, "lowest_empty_level": {"over_the_film's_valence_edge_eV": 0.5, "share_on_the_guest": 0.22}, "film's_strain_energy_eV": 1.65, "atoms_within_3.6_Å_of_the_guest_xyz": "Se 0.92 -2.05 -0.96; Se -1.40 1.90 0.70; Se 1.93 0.85 -1.39; Se 1.79 0.17 2.07; As -1.66 -0.98 1.96; Se -1.70 0.46 -2.36; Se -1.08 -3.26 -0.74"}, "highest_top": {"distance_from_the_lowest_site_Å": 6.3, "film's_bonds_changed_since_then": {"broken": {"As–Se": 5, "As–As": 1}, "made": {"As–Se": 7}}, "neighbours_Å": "Se 2.50, Se 2.58, As 2.62, Se 2.68, As 2.94", "guest's_Bader_charge_e": 1.11, "cell's_moment_μB": 4.0, "guest's_Hirshfeld_moment_μB": 4.43, "film's_strain_energy_eV": 1.08, "atoms_within_3.6_Å_of_the_guest_xyz": "Se 0.77 -1.88 -1.46; Se -2.34 0.20 1.07; As 1.54 1.96 -0.81; Se 1.00 0.39 2.45; As -1.56 -2.25 -1.07; Se -2.16 -0.49 -2.64; Se -1.33 3.10 -1.09"}, "hops": [{"top_eV": 1.15, "neighbours_at_the_top_Å": "Se 2.43, Se 2.49, Se 2.54, Se 2.74", "next_site_eV": 0.35, "neighbours_there_Å": "Se 2.42, Se 2.47, Se 2.56, Se 2.62, Se 2.65, Se 3.15", "guest_moves_Å": 4.6, "film's_largest_move_Å": 1.3, "lesser_sites_passed": 4}, {"top_eV": 0.82, "top_is": "the highest point of a pull or a band, as no saddle converged", "neighbours_at_the_top_Å": "Se 2.42, Se 2.48, Se 2.52, Se 2.58, Se 2.63, As 3.10", "next_site_eV": 0.43, "neighbours_there_Å": "Se 2.42, Se 2.48, Se 2.54, Se 2.66, Se 2.68, Se 3.06", "guest_moves_Å": 0.0, "film's_largest_move_Å": 1.2, "lesser_sites_passed": 1}, {"top_eV": 1.34, "neighbours_at_the_top_Å": "Se 2.58, Se 2.65, Se 2.68, Se 2.72, Se 3.05", "next_site_eV": 0.38, "neighbours_there_Å": "Se 2.41, Se 2.47, As 2.57, Se 2.58, Se 2.67", "guest_moves_Å": 5.3, "film's_largest_move_Å": 1.4, "lesser_sites_passed": 7}, {"top_eV": 1.46, "neighbours_at_the_top_Å": "Se 2.50, Se 2.58, As 2.62, Se 2.68, As 2.94", "next_site_eV": 0.77, "neighbours_there_Å": "Se 2.52, Se 2.56, Se 2.61, Se 2.70, As 3.02, Se 3.04", "guest_moves_Å": 6.3, "film's_largest_move_Å": 0.9, "lesser_sites_passed": 5}, {"top_eV": 1.39, "neighbours_at_the_top_Å": "Se 2.54, Se 2.55, Se 2.68, Se 2.83, Se 2.89", "next_site_eV": 0.94, "neighbours_there_Å": "Se 2.47, Se 2.56, Se 2.57, Se 2.66", "guest_moves_Å": 3.5, "film's_largest_move_Å": 0.8, "lesser_sites_passed": 1}, {"top_eV": 1.36, "neighbours_at_the_top_Å": "Se 2.50, Se 2.56, Se 2.71, Se 2.79", "next_site_eV": 0.99, "neighbours_there_Å": "Se 2.41, Se 2.42, Se 2.63, Se 2.65", "guest_moves_Å": 3.4, "film's_largest_move_Å": 0.7, "lesser_sites_passed": 1}], "film's_bonds_changed_at_the_end": {"broken": {"As–Se": 4, "As–As": 1, "Se–Se": 1}, "made": {"As–Se": 7}}, "lasting_change_in_the_film_eV": -1.13}}}, "doubts": ["Some of these results are doubtful; see the notes after them."], "notes_on_the_results": {"doubts": ["At the highest top in cell 1, in PBEsol, a hole lies in the film, or in a new bond between its anions.", "At the lowest site in cell 1, the guest binds to or undoes a flaw of the cell's own (As with 4 bonds, Se with 3 bonds), which may hold some of the charge, and may be rarer in a real film.", "At the highest top in cell 2, in r²SCAN, r²SCAN+rVV10 and PBEsol, an electron lies in the film, away from the guest.", "At the lowest site in cell 2, the guest binds to or undoes a flaw of the cell's own (Se with 1 bonds, Se with 3 bonds), which may hold some of the charge, and may be rarer in a real film."]}, "run_times": ["further relaxations at one charge, in r²SCAN at the searches' cutoff, in our DFT code, 2 runs (106 atoms): 219 to 224 s each on one H100.", "a stretch of the search for hops, in r²SCAN at the searches' cutoff, in our DFT code, 2 runs (106 atoms): 1,910 to 2,079 s each on one H100.", "bands that could complete a lower chain, in r²SCAN at the searches' cutoff, in our DFT code (106 atoms): 73 s on one H100.", "single points in r²SCAN, with the search for lower states, in our DFT code, 8 runs (105 to 106 atoms): 227 to 3,004 s each on 8 vCPUs (AMD EPYC 9755).", "single points in r²SCAN, then r²SCAN+rVV10, then PBEsol, with the search for lower states, in our DFT code, 6 runs (106 atoms): 900 to 1,202 s each on 8 vCPUs (AMD EPYC 9755).", "single points in HSE06, then DD-PBE0, with the search for lower states, in our DFT code, 6 runs (106 atoms): 47 to 77 s each on one H100.", "relaxations of the film with the guest taken out, in r²SCAN at the searches' cutoff, in our DFT code, 2 runs (105 atoms): 521 to 567 s each on 4 vCPUs (AMD EPYC 9755)."]}